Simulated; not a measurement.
{"formula": "Ba4CuZn3", "space_group": "Pmm2", "property": "Bader charges", "method": {"name": "r²SCAN, with Bader's analysis of the density", "program": "our DFT code", "known_error": "In our tests on over 100 crystals, our DFT code's and VASP's mean charges of an element differed by 0.01 e in the median, and by about 0.3 e at most, in perchlorates, where our DFT code's match a calculation with all the electrons."}, "notes": ["Sites are numbered by element in the order of the structure's list, and are given only where an element's atoms differ by 0.05 e or more.", "A Bader charge is not an oxidation state: in a salt it's usually smaller, and in an alloy it also counts how the atoms share the space.", "Our own script averages the atoms' charges, and gives any maximum of the density on a bond between two like atoms of a non-metal or metalloid to those atoms.", "Electrons between the atoms, as in an electride, count as an atom's unless the density has a maximum there."], "values": {"mean_charges_e": {"Ba": 0.98, "Cu": -1.05, "Zn": -0.95}, "charges_of_unlike_sites_e": {"Zn1": -0.98, "Zn2": -0.9, "Zn3": -0.99}, "mean_basin_volumes_Å3": {"Ba": 35.2, "Cu": 31.7, "Zn": 33.5}}, "structure": {"cell": {"a": 4.591, "b": 5.226, "c": 11.377}, "sites": [["Ba", "1a", 0, 0, 0], ["Ba", "1b", 0, 0.5, 0.4879], ["Ba", "1c", 0.5, 0, 0.6972], ["Ba", "1d", 0.5, 0.5, 0.1941], ["Cu", "1a", 0, 0, 0.3007], ["Zn", "1b", 0, 0.5, 0.8014], ["Zn", "1c", 0.5, 0, 0.3837], ["Zn", "1d", 0.5, 0.5, 0.8915]], "relaxed_in": "r²SCAN", "starting_structure": "a calculated one from the Alexandria database"}, "ground_state": {"method": "r²SCAN", "program": "our DFT code", "energy_above_hull_meV_per_atom": 38, "magnetic_order": "none"}, "run_times": {"this_property": ["Our DFT code, r²SCAN single point with Bader charges (8 atoms, 336 k-points): 63 s on 4 vCPUs (AMD EPYC)."]}}